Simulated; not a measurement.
{"formula": "YAgBi2S5", "space_group": "Cmc2_1", "property": "refractive index and optical absorption", "method": {"name": "r²SCAN with spin–orbit coupling, by independent particles, with the shift that would give HSE06's gap without the coupling, and without excitons, local fields or phonons", "program": "dft", "known_error": "In our tests it missed 15 measured gaps of compounds of Tl, Pb or Bi by 0.4 eV on average, mostly too low, and eight refractive indices were 4% too high."}, "notes": ["Each transition is smeared by 0.1 eV, which limits how well an onset is placed.", "The remaining notes are on the crystal's structure and ground state.", "The ground state's two gaps alone don't show whether spin–orbit coupling has inverted the bands.", "r²SCAN+rVV10 puts Cu's and Ag's filled d levels too high, so such a compound's gap is typically 0.6 to 1.1 eV too narrow, and can close.", "With spin–orbit coupling a gap in r²SCAN+rVV10 is usually too narrow, unless the bands are inverted, so it needn't be nearer the real one than the gap without."], "caution": "Some of these results are doubtful; see the notes after them.", "values": {"refractive_index_at_long_wavelengths": 3.0, "electronic_permittivity": 9.02, "refractive_index_at_589_nm": 3.52, "refractive_index_at_589_nm_by_polarisation": {"along a": 3.61, "along b": 3.51, "along c": 3.45}, "birefringence_at_long_wavelengths": 0.182, "birefringence_at_589_nm": 0.157, "abbe_number": null, "onset_of_direct_absorption_at_1_per_μm_eV": 1.55, "onset_above_band_gap_eV": 0.36, "onset_of_direct_absorption_at_10_per_μm_eV": 2.35, "direct_absorption_at_589_nm_per_μm": 5.1, "efficiency_of_an_ideal_solar_cell_0.5_μm_thick_by_direct_absorption_percent": 24.3}, "structure": {"cell": {"a": 4.001, "b": 17.246, "c": 12.739}, "sites": [["Ag", "4a", 0, 0.0488, 0], ["Y", "4a", 0, 0.2949, 0.4636], ["Bi", "4a", 0, 0.3635, 0.7813], ["Bi", "4a", 0, 0.3932, 0.1983], ["S", "4a", 0, -0.0064, 0.1751], ["S", "4a", 0, 0.1368, 0.4231], ["S", "4a", 0, 0.1953, 0.1046], ["S", "4a", 0, 0.2141, 0.8092], ["S", "4a", 0, 0.4433, 0.3885]], "relaxed_in": "r²SCAN+rVV10", "starting_structure": "a calculated one from the Alexandria database"}, "ground_state": {"method": "r²SCAN+rVV10", "program": "dft", "energy_above_hull_meV_per_atom": 62, "magnetic_order": "none"}, "notes_on_the_results": {"notes": ["Every transition is moved up by 0.51 eV, which without the coupling would make the least direct gap 1.50 eV, as in HSE06. The coupling narrows r²SCAN's least direct gap by 0.32 eV, to 0.67 eV, which the shift makes 1.18 eV. It narrows r²SCAN's band gap by 0.32 eV, and the same change turns the 1.50 eV in HSE06 into 1.18 eV.", "Direct absorption that is under 1 per μm, but can still matter in a thick piece, begins at the least direct gap of 1.18 eV.", "Some polarisation reaches 1 per μm at 1.40 eV, and at 1.76 eV all of them do, a spread of 0.36 eV. By axis, it is first reached at 1.40 eV along a, 1.76 eV along b and 1.68 eV along c.", "Up to 8 eV, the mean ε₂, smoothed by 0.1 eV, has a peak of 12 at 4.6 eV.", "Light of 589 nm lies above the direct gap, so the index there is the real part of a complex one, which we haven't tested and which can change fast with the wavelength. The mean index rises by 0.2914 from 656 to 486 nm, for an Abbe number of 8.7, which doesn't count, since the crystal absorbs at or near those wavelengths.", "Sunlight (AM1.5G) offers 40.9 mA/cm² above the band gap of 1.18 eV, of which a film 500 nm thick on a mirror, with no reflection at its front, absorbs 30.0. With only the radiative loss of a perfect absorber with that gap, a film's efficiency would be 24.3%.", "Without the coupling, by the same functional and shift, absorption would reach 1 per μm at 2.04 eV, which is 0.54 eV above its band gap of 1.50 eV; the spread between polarisations would be 0.28 eV; at 589 nm the absorption would be 1.4 per μm and the index 3.28; a film's efficiency would be 15.3%.", "Local fields would lower the index and the absorption most for light polarised perpendicular to its layers. In our tests on four layered semiconductors, that index less the one within the layers was 0.2 to 0.6 too high, so a large birefringence may be half the real one, and a small one many times too small or of the wrong sign. The coupling could be strong enough here to have inverted the bands, which this crystal's symmetry wouldn't show. If it has, this isn't an ordinary insulator's spectrum.", "The remaining notes are on the crystal's structure and ground state.", "The crystal's relaxation moved far from the starting structure."]}, "run_times": {"this_property": ["r²SCAN single point, 2 runs (18 atoms): 18 s (24 k-points) and 38 s (120 k-points) on 4 vCPUs (AMD EPYC).", "r²SCAN single point with band energies (18 atoms, 81 k-points, bands at 84 k-points): 27 s on 16 vCPUs (AMD EPYC).", "r²SCAN single point with band energies (18 atoms, 81 k-points, bands at 4 k-points): 34 s on 4 vCPUs (AMD EPYC).", "HSE06 single point with band energies (18 atoms, 60 k-points, bands at 2 k-points): 46 s on 32 vCPUs (AMD EPYC).", "r²SCAN+SOC single point with band energies (18 atoms, 40 k-points, with a search for the band edges over many further k-points): 39 s on 16 vCPUs (AMD EPYC).", "r²SCAN+SOC ground state and band symmetries (18 atoms, 72 k-points): 3.5 min on 16 vCPUs (AMD EPYC).", "r²SCAN+SOC single point with independent-particle optics (18 atoms, 144 k-points, 1,152-point k-mesh for the optics, 362 bands): 26 min on 16 vCPUs (AMD EPYC).", "r²SCAN single point with independent-particle optics (18 atoms, 144 k-points, 1,152-point k-mesh for the optics, 181 bands): 3.1 min on 16 vCPUs (AMD EPYC).", "r²SCAN single point with independent-particle optics (18 atoms, 80 k-points, 181 bands, k·p interpolation between the k-points): 2.6 min on 4 vCPUs (AMD EPYC).", "Together these used 9.6 vCPU-hours."]}}